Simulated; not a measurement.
{"formula": "Gd5Ga3", "space_group": "P4/ncc", "property": "Mössbauer parameters", "of": {"nucleus": "155Gd"}, "method": {"name": "r²SCAN", "program": "dft", "known_error": "In our tests its isomer shifts missed 17 measured ones by 0.02 mm/s on average, of a range of 0.7."}, "notes": ["The parameters are for atoms at rest. Velocities are for the γ ray of 86.5 keV. The coupling is eQVzz, for the ground level's tabulated quadrupole moment Q of +1270 mb (Stone, IAEA, INDC(NDS)-0833, 2021). A site's number counts its element's sites in the structure's order.", "The isomer shift is against a source in SmPd₃, from the density at the nucleus by a straight line that is fitted to the measured shifts of 17 sites. Thirteen of those sites are in closely related silicides, and none is in an oxide. In our tests on three metals, Vzz was 0.4 to 1.6 times the measured one.", "Spin–orbit coupling is left out, which can move the gradients at and beside Gd. In our tests it moved some heavy elements' by next to nothing, and Bi's in Bi₂Se₃ by over half.", "The gradients are those of the magnetic state, whose order, uneven filling of the orbitals or slight distortion can give a site a gradient or an asymmetry that the structure's symmetry forbids.", "The remaining notes are on the crystal's structure and ground state.", "r²SCAN can choose the wrong magnetic order in a metal."], "structure": {"origin_choice": 2, "cell": {"a": 7.618, "c": 14.56}, "sites": [["Gd", "4c", 0.25, 0.25, 0.2293], ["Gd", "16g", 0.0667, 0.5941, 0.1003], ["Ga", "4c", 0.25, 0.25, 0.011], ["Ga", "8f", 0.1312, 0.8688, 0.25]], "relaxed_in": "r²SCAN", "starting_structure": "a measured one from the Crystallography Open Database"}, "values": {"sites": {"Gd1": {"isomer_shift_mm_per_s": 0.15, "quadrupole_coupling_mm_per_s": 3.57, "Vzz_1e21_V_per_m2": 8.1, "asymmetry": 0, "Vzz_axis": "along c (towards a neighbouring Ga)"}, "Gd2": {"isomer_shift_mm_per_s": 0.32, "quadrupole_coupling_mm_per_s": 2.52, "Vzz_1e21_V_per_m2": 5.73, "asymmetry": 0.26, "Vzz_axis": "at 82° to its shortest bond (to Ga)"}}, "mean_isomer_shift_mm_per_s": 0.29}, "ground_state": {"method": "r²SCAN", "program": "dft", "energy_above_hull_meV_per_atom": 1, "magnetic_order": "antiferromagnetic"}, "notes_on_the_results": {"notes": ["No hyperfine field is given, since in our tests at Eu and Gd its contact part was 3 to 8 times the whole measured field."]}, "run_times": {"this_property": ["r²SCAN single point with electric field gradients, 2 runs (32 atoms, spin-polarised): 4.6 min (64 k-points) and 6.7 min (128 k-points) on 16 vCPUs (Intel Xeon)."]}}